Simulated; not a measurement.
{"formula": "Sc2S2IBr", "space_group": "Pmm2", "property": "relaxed structure and formation energy", "method": {"name": "r²SCAN+rVV10", "program": "dft", "known_error": "On layered crystals in our tests, it missed measured formation enthalpies by 0.08 eV per atom and volumes by 1.9% on average. Its competing phases and elements may have used any of our builds. Put on one zero, their energies agreed within 0.13 meV per atom in nine of ten, but about one magnetic run in fifty ended in another state."}, "notes": ["A learned potential took the relaxation's first steps, and DFT finished it. No distortion of lower symmetry was looked for, except any that an order of spins or orbitals brings, so the crystal may be unstable against one.", "The values with spin–orbit coupling rest on a further run, with no atom moved. All the others leave it out.", "The hull is built from a list of measured and predicted phases of these elements, in the same method. Most of those were relaxed by a learned potential and then loosely by DFT, which in a few left the potential's cell as it was.", "In our tests the cohesive energies of 22 transition metals missed by 0.4 eV per atom on average, and a compound carries its elements' errors in proportion.", "A label such as Sc1 counts that element's sites, in the structure's order.", "Our list of phases has no other structure of this formula, so none was compared.", "The gap in r²SCAN+rVV10 is typically 20 to 30% too narrow, by our tests.", "With spin–orbit coupling a gap in r²SCAN+rVV10 is usually too narrow, so it needn't be nearer the real one than the gap without."], "values": {"formation_energy_eV_per_atom": -1.99, "energy_above_hull_meV_per_atom": 3, "cohesive_energy_eV_per_atom": 4.91, "band_gap_eV": 2.02, "gap_is_direct": false, "least_direct_gap_eV": 2.08, "density_g_per_cm3": 3.65, "volume_Å3_per_atom": 27.4, "magnetic_order": "none", "formation_energy_with_spin_orbit_eV_per_atom": -1.985, "band_gap_with_spin_orbit_eV": 1.91, "least_direct_gap_with_spin_orbit_eV": 1.97, "dimensions_of_bonding": 2, "is_polar": true, "nearest_neighbours_Å": {"Sc–S": 2.56, "Sc–Br": 2.67, "Sc–I": 2.86}, "neighbours": {"Sc1": "4 S (2 at 2.56 and 2 at 2.58 Å) and 2 Br at 2.67 Å [ScS₄Br₂ octahedron, angles 85 to 96°]", "Sc2": "4 S (2 at 2.56 and 2 at 2.57 Å) and 2 I at 2.86 Å [ScS₄I₂ octahedron, angles 84 to 96°]", "S1": "4 Sc (2 at 2.56 and 2 at 2.57 Å)", "S2": "4 Sc (2 at 2.56 and 2 at 2.58 Å)", "I": "2 Sc at 2.86 Å (84° apart)", "Br": "2 Sc at 2.67 Å (92° apart)"}, "shortest_distances_of_other_pairs_Å": {"Sc–Sc": 3.77}, "lowest_mixture_of_other_formulas": [{"formula": "ScSBr", "space_group": "Pmmn", "share_of_atoms": 0.5, "formation_energy_eV_per_atom": -2.107, "structure_is_by_analogy": true}, {"formula": "ScSI", "space_group": "Pmmn", "share_of_atoms": 0.5, "formation_energy_eV_per_atom": -1.88, "structure_is_from": "Alexandria"}], "energy_above_that_mixture_meV_per_atom": 3}, "structure": {"cell": {"a": 3.828, "b": 5.082, "c": 8.449}, "sites": [["Sc", "1a", 0, 0, 0], ["Sc", "1d", 0.5, 0.5, 0.2396], ["S", "1b", 0, 0.5, 0.0358], ["S", "1c", 0.5, 0, 0.2048], ["I", "1b", 0, 0.5, 0.4912], ["Br", "1c", 0.5, 0, 0.7801]], "relaxed_in": "r²SCAN+rVV10", "before_relaxation": {"source": "a calculated one from the Open Quantum Materials Database", "space_group": "Pmm2", "cell": {"a": 3.845, "b": 5.114, "c": 8.791}, "sites": [["Sc", "1a", 0, 0, 0], ["Sc", "1d", 0.5, 0.5, 0.2316], ["S", "1b", 0, 0.5, 0.0356], ["S", "1c", 0.5, 0, 0.1975], ["I", "1b", 0, 0.5, 0.4757], ["Br", "1c", 0.5, 0, 0.7857]]}}, "notes_on_the_results": {"notes": ["Through its 4 S and 2 Br, Sc1 shares edges with 6 Sc, and corners with 2 Sc (Sc–S–Sc 166°). Through its 4 S and 2 I, Sc2 shares edges with 6 Sc, and corners with 2 Sc (Sc–S–Sc 167°).", "The strongest bonds, judged by their lengths, form layers, and the shortest contact between those is I–Br at 4.01 Å.", "The formation energy is relative to hcp Sc (ferromagnetic in r²SCAN+rVV10, unlike the real metal; the moments lower that metal by about 40 meV per Sc atom), orthorhombic S₈, solid I₂ and solid Br₂.", "No moments survive from a start with parallel spins.", "The band gap is indirect, from Γ to a point near k = (0.5, 0.08, 0.02). The least direct gap lies at Γ. Here k is in the reciprocal axes of the conventional cell."]}, "run_times": {"relaxation_and_ground_state": ["The learned potential PET-MAD, first guess at the structure, which DFT may not use (6 atoms): 11 s on 4 vCPUs (Intel Xeon).", "r²SCAN+rVV10 single point, 2 runs (6 atoms): 6 s (36 k-points) and 11 s (60 k-points, spin-polarised) on 4 vCPUs (AMD EPYC).", "r²SCAN+rVV10 relaxation (6 atoms, 60 k-points, 8 steps): 31 s on 4 vCPUs (Intel Xeon).", "r²SCAN+rVV10 relaxation (6 atoms, 240 k-points, 2 steps): 8 s on 16 vCPUs (AMD EPYC).", "r²SCAN+rVV10 single point with band energies, 3 runs (6 atoms, 60 k-points): from 8 s (bands at 17 k-points) to 13 s (bands at 18 k-points) on 4 vCPUs, summing to 34 s.", "r²SCAN+rVV10+SOC single point with band energies (6 atoms, 36 k-points, bands at 13 k-points): 12 s on 4 vCPUs (AMD EPYC).", "r²SCAN+rVV10+SOC single point with band energies (6 atoms, 36 k-points, with a search for the band edges over many further k-points): 5 s on 16 vCPUs (AMD EPYC).", "Together these used 10 vCPU-minutes."]}}